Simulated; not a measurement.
{"formula": "Bi2SeS2", "space_group": "R-3m", "property": "effective masses", "method": {"name": "HSE06 with spin–orbit coupling and without phonons, as the bare bands' conductivity masses, averaged over each edge's carriers at 300 K", "program": "dft"}, "notes": ["Coordinates of k are in the reciprocal axes of the conventional cell.", "The remaining notes are on the crystal's structure and ground state.", "The ground state's two gaps alone don't show whether spin–orbit coupling has inverted the bands.", "Without spin–orbit coupling, the gap in r²SCAN+rVV10 of a compound of Pb, Bi or Po can be far wider than the real one, as it is in PbTe and Bi₂Te₃.", "With spin–orbit coupling a gap in r²SCAN+rVV10 is usually too narrow, unless the bands are inverted, so it needn't be nearer the real one than the gap without."], "caution": "Some of these results are doubtful; see the notes after them.", "structure": {"cell": {"a": 4.065, "c": 28.453}, "sites": [["Bi", "6c", 0, 0, 0.4027], ["Se", "3a", 0, 0, 0], ["S", "6c", 0, 0, 0.2147]], "relaxed_in": "r²SCAN+rVV10", "starting_structure": "a calculated one from the Alexandria database"}, "values": {"electron_mass_mₑ": 0.2, "electron_mass_in_the_lightest_direction_mₑ": 0.14, "electron_mass_in_the_heaviest_direction_mₑ": 1.1, "electron_density_of_states_mass_mₑ": 0.25, "effective_density_of_conduction_states_at_300_K_per_cm3": 3.2e+18, "hole_mass_mₑ": 0.65, "hole_mass_in_the_lightest_direction_mₑ": 0.59, "hole_mass_in_the_heaviest_direction_mₑ": 0.85, "hole_density_of_states_mass_mₑ": 0.87, "effective_density_of_valence_states_at_300_K_per_cm3": 2e+19}, "ground_state": {"method": "r²SCAN+rVV10", "program": "dft", "energy_above_hull_meV_per_atom": 42, "magnetic_order": "none"}, "notes_on_the_results": {"notes": ["Electrons at 300 K, from the DFT code's levels in HSE06, with spin–orbit coupling. The sums are on a k-mesh of 32,448 points, which is filled where there are carriers. HSE06's levels were found at 25 distinct points, and give a gap of 0.62 eV. The electrons lie in one valley at Γ.", "Over all their valleys, the conductivity mass is 0.14 mₑ in the ab plane and 1.14 along c, with a harmonic mean of 0.20. The density-of-states mass is 0.25 mₑ, and so the complexity factor is 1.4, which is that mass over the conductivity mass's harmonic mean in all three directions, both unrounded, to the power 3/2. Among the calculated states within 0.1 eV of the edge, the next band lies at least 1.44 eV higher at the same wavevector.", "By our limits, HSE06 was made self-consistent on a thinned k-mesh here. In our tests such a mesh left light masses up to 7% off where the direct gap was under 0.8 eV.", "Holes at 300 K, from the DFT code's levels in HSE06, with spin–orbit coupling. The sums are on a k-mesh of 8,112 points, which is filled where there are carriers. HSE06's levels were found at 145 distinct points, and give a gap of 0.62 eV. Of the holes, 70% lie in one valley at Γ and 30% in six valleys near k = (0.27, 0, 0.96), 0.06 eV further from the gap.", "Over all their valleys, the conductivity mass is 0.59 mₑ in the ab plane and 0.85 along c, with a harmonic mean of 0.65. The density-of-states mass is 0.87 mₑ, and so the complexity factor is 1.5, which is that mass over the conductivity mass's harmonic mean in all three directions, both unrounded, to the power 3/2. Among the calculated states within 0.1 eV of the edge and the valleys within 0.2 eV, the next band lies at least 0.59 eV lower at the same wavevector.", "HSE06 can misplace one valley against another by 0.1 eV. The assured values, the least that are left with any one moved that far, though none beyond 0.2 eV is moved towards the edge, are 0.69 mₑ for the density-of-states mass and 1.0 for the complexity factor. With such a move either way, of the farther valleys too, or with none, the conductivity mass is estimated at 0.49 to 0.59 mₑ in whichever direction is then lightest, and 0.60 to 1.27 in the heaviest.", "The sums are corrected by the error that their k-mesh leaves in r²SCAN, which changes the mean mass by 4%."], "on_the_method": {"known_error": "We have no test on so narrow a gap, and in our tests on 15 crystals without moments and with gaps over 1 eV, HSE06's electron masses were typically 10% from the measured ones, while holes' are less sure."}}, "run_times": {"this_property": ["HSE06 single point with band energies (5 atoms, 121 k-points, bands at 5 k-points): 58 s on 16 vCPUs (AMD EPYC).", "r²SCAN single point with band energies, 2 runs (5 atoms, 50 k-points, bands at 78 k-points): 7 to 8 s each on 4 vCPUs (AMD EPYC).", "r²SCAN+SOC single point with band energies, 8 runs (5 atoms, 50 k-points): from 9 s (bands at 64 k-points) to 18 s (bands at 105 k-points) on 16 vCPUs (AMD EPYC), summing to 1.9 min.", "r²SCAN+SOC single point with band energies, 11 runs (5 atoms, 50 k-points): from 10 s (bands at 2 k-points) to 28 s (bands at 42 k-points) on 4 vCPUs (AMD EPYC), summing to 3.2 min.", "HSE06+SOC single point with band energies, 10 runs (5 atoms, 50 k-points): from 57 s (bands at 2 k-points) to 7.5 min (bands at 28 k-points) on 16 vCPUs (AMD EPYC), summing to 41 min.", "Together these used 12 vCPU-hours."]}}